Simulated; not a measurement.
{"formula": "CuHgMn2O6", "space_group": "C2/m", "property": "Bader charges", "method": {"name": "r²SCAN+U (U = 3 eV on Cu and 1.7 eV on Mn), with Bader's analysis of the density", "program": "our DFT code", "known_error": "In our tests on over 100 crystals, our DFT code's and VASP's mean charges of an element differed by 0.01 e in the median, and by about 0.3 e at most, in perchlorates, where our DFT code's match a calculation with all the electrons."}, "notes": ["Sites are numbered by element in the order of the structure's list, and are given only where an element's atoms differ by 0.05 e or more.", "A Bader charge is not an oxidation state: in a salt it's usually smaller, and in an alloy it also counts how the atoms share the space.", "Our own script averages the atoms' charges, and gives any maximum of the density on a bond between two like atoms of a non-metal or metalloid to those atoms.", "The values leave out spin–orbit coupling.", "The remaining notes are on the crystal's structure and ground state.", "In our tests on ten oxides and oxychlorides of divalent Cu, the gap in r²SCAN with a U missed measured ones by 0.4 eV on average, and was from 1.0 too narrow to 0.4 too wide.", "r²SCAN+U can choose the wrong magnetic order, or give one to a crystal that really has none.", "Where Cu is beyond divalent, the gap and the moments can be false: r²SCAN with a U gave both to LaCuO₃, whose films are paramagnetic metals (Wang et al., arXiv:2504.07369, 2025)."], "structure": {"cell": {"a": 14.649, "b": 2.895, "c": 7.208, "beta": 110.7}, "sites": [["Cu", "2a", 0, 0, 0], ["Hg", "2c", 0, 0, 0.5], ["Mn", "4i", 0.3369, 0, 0.1193], ["O", "4i", 0.1407, 0, 0.6936], ["O", "4i", 0.1971, 0, 0.0658], ["O", "4i", 0.4657, 0, 0.1428]], "relaxed_in": "r²SCAN+U (U = 3 eV on Cu and 1.7 eV on Mn)", "starting_structure": "a calculated one, made by putting other elements into a structure from the Materials Project or the Crystallography Open Database and relaxing it with the learned potential PET-OMat"}, "values": {"mean_charges_e": {"Cu": 1.21, "Hg": 1.01, "Mn": 2.0, "O": -1.03}, "charges_of_unlike_sites_e": {"O1": -0.98, "O2": -1.04, "O3": -1.09}, "mean_basin_volumes_Å3": {"Cu": 11.8, "Hg": 20.5, "Mn": 6.7, "O": 13.1}}, "ground_state": {"method": "r²SCAN+U", "program": "our DFT code", "energy_above_hull_meV_per_atom": 31, "magnetic_order": "antiferromagnetic"}, "notes_on_the_results": {"notes": ["The basins leave out 13% of the cell, where the density is under 0.001 electrons per bohr³."]}, "run_times": {"this_property": ["Our DFT code, r²SCAN+U single point with Bader charges (20 atoms, 150 k-points, spin-polarised): 83 s on 16 vCPUs (Intel Xeon)."]}}